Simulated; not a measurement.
{"formula": "Pb2AuBr6", "space_group": "P2_1/c", "property": "Bader charges", "method": {"name": "r²SCAN+rVV10, with Bader's analysis of the density", "program": "our DFT code", "known_error": "In our tests on over 100 crystals, our DFT code's and VASP's mean charges of an element differed by 0.01 e in the median, and by about 0.3 e at most, in perchlorates, where our DFT code's match a calculation with all the electrons."}, "notes": ["Sites are numbered by element in the order of the structure's list, and are given only where an element's atoms differ by 0.05 e or more.", "A Bader charge is not an oxidation state: in a salt it's usually smaller, and in an alloy it also counts how the atoms share the space.", "Our own script averages the atoms' charges, and gives any maximum of the density on a bond between two like atoms of a non-metal or metalloid to those atoms.", "The values leave out spin–orbit coupling.", "The remaining notes are on the crystal's structure and ground state.", "Without a U, the gap in r²SCAN+rVV10 of a compound with moments on an open d shell can be several times too narrow.", "r²SCAN+rVV10 can choose the wrong magnetic order, or give one to a crystal that really has none."], "caution": "The crystal's structure or ground state is in some doubt; see the notes after the results.", "values": {"mean_charges_e": {"Pb": 1.23, "Au": 0.46, "Br": -0.49}, "charges_of_unlike_sites_e": {"Br1": -0.43, "Br2": -0.58, "Br3": -0.45}, "mean_basin_volumes_Å3": {"Pb": 24.6, "Au": 21.0, "Br": 33.2}}, "structure": {"cell": {"a": 6.572, "b": 8.526, "c": 11.635, "beta": 124.27}, "sites": [["Pb", "4e", 0.2654, 0.1054, 0.7225], ["Au", "2a", 0, 0, 0], ["Br", "4e", 0.1257, 0.0365, 0.2501], ["Br", "4e", 0.2255, 0.6582, 0.0521], ["Br", "4e", 0.3884, 0.1599, 0.0575]], "relaxed_in": "r²SCAN+rVV10", "starting_structure": "a calculated one from the Alexandria database"}, "ground_state": {"method": "r²SCAN+rVV10", "program": "our DFT code", "energy_above_hull_meV_per_atom": 29, "magnetic_order": "antiferromagnetic", "kind_of_order_is_decided_in_this_method": false}, "notes_on_the_results": {"notes": ["The remaining notes are on the crystal's structure and ground state.", "The crystal's relaxation moved far from the starting structure.", "The magnetic order is undecided, since the lowest states are too close to rank with confidence.", "The gap depends on the order: in r²SCAN+rVV10 and on the same k-points, another state, with a net moment of 1.0 μB per formula unit, has a gap that is 0.06 eV narrower.", "The ground state's band edges weren't searched for again with spin–orbit coupling, so its gap with that may be too wide."]}, "run_times": {"this_property": ["Our DFT code, r²SCAN+rVV10 single point with Bader charges (36 atoms, 40 k-points, spin-polarised): 98 s on 16 vCPUs (Intel Xeon)."]}}